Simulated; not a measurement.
{"formula": "RbNa2AcI6", "space_group": "R3", "property": "relaxed structure and formation energy", "method": {"name": "r²SCAN+rVV10", "program": "our DFT code", "known_error": "On compounds with a large volume per atom in our tests, it missed measured formation enthalpies by 0.06 eV per atom and volumes by 1.7% on average."}, "notes": ["A learned potential took the relaxation's first steps, and DFT finished it. No distortion of lower symmetry was looked for, except any that an order of spins or orbitals brings, so the crystal may be unstable against one.", "The values with spin–orbit coupling rest on a further run, with no atom moved. All the others leave it out. In our tests on six compounds, our DFT code and VASP differed by 0.01 eV per atom on average in the coupling's effect on the formation energy.", "The hull is built from a list of measured and predicted phases of these elements, in the same method. Most of those were relaxed by a learned potential and then loosely by DFT, which in a few left the potential's cell as it was.", "A label such as Na1 counts that element's sites, in the structure's order.", "The formation energy is relative to bcc Rb, bcc Na, fcc Ac and solid I₂.", "Our list of phases has no other structure of this formula, so none was compared.", "Actinium has no stable isotope, so this crystal is radioactive.", "The gap of a halide in r²SCAN+rVV10 is typically 25 to 35% too narrow, by our tests.", "With spin–orbit coupling a gap in r²SCAN+rVV10 is usually too narrow, so it needn't be nearer the real one than the gap without."], "structure": {"cell": {"a": 8.269, "c": 22.254}, "sites": [["Rb", "3a", 0, 0, 0], ["Na", "3a", 0, 0, 0.2009], ["Na", "3a", 0, 0, 0.7121], ["Ac", "3a", 0, 0, 0.5202], ["I", "9b", 0.0204, 0.3397, 0.7847], ["I", "9b", 0.0765, 0.7371, 0.2838]], "relaxed_in": "r²SCAN+rVV10", "before_relaxation": {"source": "a calculated one from the Alexandria database", "space_group": "R3", "cell": {"a": 8.422, "c": 23.078}, "sites": [["Rb", "3a", 0, 0, 0], ["Na", "3a", 0, 0, 0.1974], ["Na", "3a", 0, 0, 0.7093], ["Ac", "3a", 0, 0, 0.5168], ["I", "9b", 0.0122, 0.3408, 0.7815], ["I", "9b", 0.0764, 0.7303, 0.2775]]}}, "values": {"formation_energy_eV_per_atom": -1.617, "energy_above_hull_meV_per_atom": 67, "cohesive_energy_eV_per_atom": 3.18, "band_gap_eV": 4.42, "gap_is_direct": true, "least_direct_gap_eV": 4.42, "density_g_per_cm3": 4.23, "volume_Å3_per_atom": 43.92, "magnetic_order": "none", "formation_energy_with_spin_orbit_eV_per_atom": -1.601, "band_gap_with_spin_orbit_eV": 4.08, "least_direct_gap_with_spin_orbit_eV": 4.17, "dimensions_of_bonding": 3, "is_polar": true, "nearest_neighbours_Å": {"Na–I": 3.15, "Ac–I": 3.28, "Rb–I": 3.54}, "neighbours": {"Rb": "6 I (3 at 3.54 and 3 at 3.73 Å) [RbI₆ octahedron, angles 76 to 111°]", "Na1": "6 I (3 at 3.15 and 3 at 3.23 Å) [NaI₆ octahedron, angles 85 to 96°]", "Na2": "6 I (3 at 3.17 and 3 at 3.25 Å) [NaI₆ octahedron, angles 82 to 96°]", "Ac": "6 I at 3.28 Å [AcI₆ octahedron, angles 81 to 100°]", "I1": "2 Na at 3.17 and 3.23 Å, 1 Ac at 3.28 Å and 1 Rb at 3.73 Å", "I2": "2 Na at 3.15 and 3.25 Å, 1 Ac at 3.28 Å and 1 Rb at 3.54 Å"}, "lowest_mixture_of_other_formulas": [{"formula": "NaI", "space_group": "Fm-3m", "share_of_atoms": 0.4, "formation_energy_eV_per_atom": -1.472, "structure_is_from": "the Materials Project"}, {"formula": "Rb2AcI5", "space_group": "Pnma", "share_of_atoms": 0.4, "formation_energy_eV_per_atom": -1.816, "structure_is_by_analogy": true}, {"formula": "AcI3", "space_group": "P6_3/m", "share_of_atoms": 0.2, "formation_energy_eV_per_atom": -1.845, "structure_is_by_analogy": true}], "energy_above_that_mixture_meV_per_atom": 67}, "notes_on_the_results": {"notes": ["Through its 6 I, Na1 shares edges with 3 Ac, and corners with 6 Na (Na–I–Na 134 to 152°). Through its 6 I, Na2 shares a face with 1 Ac, and corners with 6 Na (Na–I–Na 134 to 152°) and 3 Ac. Through its 6 I, Ac shares a face with 1 Na, edges with 3 Na, and corners with 3 Na. That count leaves out Rb.", "No moments survive from a start with parallel spins.", "The band gap is direct, at a point near k = (0, 0.4, 0.2). The valence bands are as high at the zone-boundary point k = (0, 0.5, 1), to within 0.01 eV. Here k is in the reciprocal axes of the conventional cell."]}, "run_times": {"relaxation_and_ground_state": ["The learned potential PET-MAD, first guess at the structure, which DFT may not use (10 atoms): 8 s on 4 vCPUs (AMD EPYC).", "Our DFT code, r²SCAN+rVV10 single point, 2 runs (10 atoms): 54 s (16 k-points) and 3.1 min (25 k-points, spin-polarised) on 4 vCPUs (Intel Xeon).", "Our DFT code, r²SCAN+rVV10 relaxation, 2 runs (10 atoms): 95 s (98 k-points, 2 steps) and 2.8 min (25 k-points, 10 steps) on 16 vCPUs (Intel Xeon).", "Our DFT code, r²SCAN+rVV10 single point with band energies, 2 runs (10 atoms, 25 k-points): 44 s (bands at 44 k-points) and 57 s (bands at 41 k-points) on 16 vCPUs (Intel Xeon).", "Our DFT code, r²SCAN+rVV10+SOC single point with band energies, 2 runs (10 atoms, 16 k-points): 67 s (bands at 8 k-points) and 17 min (with a search for the band edges over many further k-points) on 16 vCPUs (Intel Xeon).", "Together these used 6.6 vCPU-hours."]}}